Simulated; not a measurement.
{"reaction": "Ti(NMe2)4(AsH3) → Ti(NMe2)4 + AsH3", "what": "Loss of AsH3 from (arsine)tetrakis(dimethylamido)titanium as a neutral molecule, in the gas", "ligands": {"NMe2": "dimethylamido", "AsH3": "arsine"}, "about": "Each species is calculated as one uncharged molecule in vacuum, in its lowest form found, whatever its form in a real solid, liquid or vapour. Molecules are chosen to fill series, and some have never been made.", "series": ["Loss of AsH3 from M(NMe2)4(AsH3) as a neutral molecule, in the gas", "Loss of L from Ti(NMe2)4L as a neutral molecule, in the gas", "Loss of AsH3 from Ti(AsH3)Z4 as a neutral molecule, in the gas"], "method": {"program": "The DFT code, in Gaussian basis sets, with all electrons and scalar relativity (X2C).", "structures": "Shapes, conformers and spins were searched with the learned potential OrbMol-v2. The lowest few of each spin were then relaxed in PBE0-D3(BJ), which also gave the harmonic vibrations. That used x2c-TZVPPall on C and H, and the energies' basis on other atoms.", "energies": "Single points on those structures, each with a search for lower electronic states, in x2c-TZVPPall (quadruple zeta from K on) with added diffuse functions, and with no counterpoise correction. Open shells are unrestricted, and so is a singlet where that lowers it. Each species has the spin that is lowest in ωB97M-V, which is the main method. ωB97M(2) is a double hybrid.", "CCSD(T)": "On restricted Hartree–Fock orbitals, in x2c-TZVPPall, plus MP2's change on going to x2c-QZVPPall with added diffuse functions. Hf to Hg instead have cc-pwCVTZ-PP and cc-pwCVQZ-PP, with core potentials. The valence is correlated, with any shells just under it, and the rest is frozen. It isn't extrapolated to a complete basis.", "thermal_terms": "An ideal gas at 1 bar, of rigid rotors with PBE0-D3(BJ)'s unscaled harmonic vibrations. The entropy of modes under about 100 cm⁻¹ is damped by Grimme's formula. Only one conformer counts, so entropies and free energies of floppy molecules are rough. All the methods share these terms, and the spin–orbit shift.", "charges_and_bond_orders": "Intrinsic charges and spin populations come from the DFT code's own form of intrinsic atomic orbitals, and bond orders are Wiberg–Mayer indices in similar orbitals.", "spin_orbit_coupling": "Only degenerate radicals' first-order lowering is counted, from their PBE0 orbitals, or for a free atom from the DFT code's built-in PBE atom."}, "check_against_measurements": "This reaction counts as unchecked, as the check had too few cases like it. On 25 measured binding enthalpies of neutral ligands (mostly CO on transition metals, and amines and ethers on group 13), ωB97M-V is off by a mean of 13 kJ/mol (12%), and misses the marks that were set beforehand.", "check_of_the_search": "Of 139 random reactions that were searched again, with 2.5 times the effort and other random starts, 0 of 263 species and 2 of 32 saddles came out over 4 kJ/mol lower. The largest fall in a barrier was 41 kJ/mol (13%). The reaction enthalpies moved by a mean of 0.1 kJ/mol (0.04%). That leaves out 1 whose repeat hadn't ended.", "products_less_reactants": {"enthalpy_at_298_K_kJ_per_mol": {"ωB97M-V": 12.2, "PBE0-D3(BJ)": 13.7, "r²SCAN-D4": 9.4, "ωB97M(2)": 11.4, "CCSD(T)": 13.8}, "agreement": "The 5 values agree on its sign. They span 4 kJ/mol, or 37% of ωB97M-V's.", "its_parts_kJ_per_mol": {"ωB97M-V electronic energy": 17.8, "spin–orbit shift": 0.0, "PBE0-D3(BJ) zero-point energy": -4.6, "heating to 298 K": -1.0}, "PBE0-D3(BJ)_entropy_at_298_K_J_per_mol_K": 128, "ωB97M-V_Gibbs_energy_at_1_bar_kJ_per_mol": {"298 K": -26, "500 K": -54, "700 K": -81}, "D3(BJ)_dispersion's_part_of_PBE0's_value_kJ_per_mol": 19.6}, "the_broken_bond_in_PBE0-D3(BJ)": {"ligand": "AsH3", "binds": "not bonded to the centre", "distances_Å": {"Ti–As": 4.036}, "bond_order": 0.0, "ligand's_intrinsic_charge_e": 0.0, "ligand's_Bader_charge_e": 0.0, "electronic_energy_to_part_the_unrelaxed_fragments_kJ_per_mol": 23, "their_relaxation_afterwards_kJ_per_mol": {"the rest": -3, "the ligand": 0}}, "ceilings_on_the_rate": {"method": "A rough ceiling, as no path was searched: the equilibrium constant, times the rate at which the two products would rejoin if every collision of hard spheres 5 Å across did so, and at most kT/h. A barrier to rejoining, a change of spin or the need to line up makes the real rate lower, perhaps by powers of ten. It's the forward rate alone, in the high-pressure limit, so a small molecule at a reactor's pressure can be far slower, and a surface far faster. The rates aren't checked against measurements, and an error of 10 kJ/mol changes one 8-fold at 300 °C. The methods share their entropies, whose error can be tenfold too, and isn't in the spread.", "200 °C": "In every method it's at the cap that kT/h sets, 10^13.0 per s, so the energies don't limit it.", "300 °C": "In every method it's at the cap that kT/h sets, 10^13.1 per s, so the energies don't limit it.", "400 °C": "In every method it's at the cap that kT/h sets, 10^13.1 per s, so the energies don't limit it."}, "species": [{"species": "Ti(NMe2)4(AsH3)", "name": "(arsine)tetrakis(dimethylamido)titanium", "formula": "C8H27AsN4Ti", "spin": "singlet", "starts_relaxed": {"by the learned potential": 48, "by DFT, until clearly higher": 3}, "in_PBE0-D3(BJ)": {"bonds_to_the_centre": [{"ligand": "NMe2", "count": 1, "distances_Å": {"Ti–N": 1.9}, "bond_order": 0.98, "relaxed_force_constant_N_per_m": 311, "ligand's_intrinsic_charge_e": -0.32}, {"ligand": "NMe2", "count": 2, "distances_Å": {"Ti–N": 1.915}, "bond_order": 0.92, "relaxed_force_constant_N_per_m": 280, "ligand's_intrinsic_charge_e": -0.35}, {"ligand": "NMe2", "count": 1, "distances_Å": {"Ti–N": 1.889}, "bond_order": 1.0, "relaxed_force_constant_N_per_m": 309, "ligand's_intrinsic_charge_e": -0.31}, {"ligand": "AsH3", "count": 1, "binds": "not bonded to the centre", "distances_Å": {"Ti–As": 4.036}, "bond_order": 0.0, "ligand's_intrinsic_charge_e": 0.0}], "angles_degrees": {"N–Ti–N": [106, 107, 108, 110, 111, 115]}, "centre's_charge_e": {"intrinsic": 1.32, "Bader": 2.12}, "dipole_moment_D": 0.34, "highest_filled_level_eV": -5.77, "orbital_gap_eV": 5.32, "zero_point_energy_kJ_per_mol": 917.3, "entropy_at_298_K_J_per_mol_K": 702, "strongest_harmonic_infrared_bands_[cm⁻¹,km/mol]": [[594, 189], [992, 553], [2962, 467], [2968, 487], [2995, 311]], "atoms_Å": "Ti 0.000 0.000 0.000; C -0.256 0.417 2.884; N 0.600 -0.005 1.803; C 1.903 -0.403 2.266; H -0.383 -0.379 3.634; H -1.245 0.687 2.511; H 0.157 1.291 3.408; H 2.522 -0.734 1.432; H 2.424 0.426 2.767; H 1.839 -1.227 2.993; C 2.221 -0.809 -1.838; N 1.167 -1.194 -0.938; C 1.171 -2.611 -0.683; H 2.206 0.268 -2.014; H 2.130 -1.314 -2.812; H 3.212 -1.069 -1.435; H 2.111 -2.932 -0.209; H 0.354 -2.895 -0.015; H 1.057 -3.196 -1.606; C -2.963 0.170 -0.548; N -1.843 -0.521 0.030; C -2.241 -1.732 0.696; H -2.643 1.091 -1.037; H -3.480 -0.445 -1.300; H -3.708 0.437 0.216; H -3.007 -1.535 1.461; H -2.662 -2.473 -0.001; H -1.393 -2.198 1.205; C -0.156 1.944 -2.050; N 0.197 1.757 -0.665; C 0.655 2.961 -0.030; H 0.699 2.298 -2.644; H -0.500 1.006 -2.500; H -0.966 2.679 -2.170; H 0.905 2.767 1.013; H 1.550 3.363 -0.527; H -0.111 3.750 -0.060; As -1.362 -1.728 -3.383; H -0.035 -2.414 -3.644; H -2.051 -2.559 -4.456; H -1.734 -2.717 -2.297"}}, {"species": "Ti(NMe2)4", "name": "tetrakis(dimethylamido)titanium (TDMAT)", "formula": "C8H24N4Ti", "spin": "singlet", "starts_relaxed": {"by the learned potential": 32, "by DFT, until clearly higher": 1}, "in_PBE0-D3(BJ)": {"bonds_to_the_centre": [{"ligand": "NMe2", "count": 4, "distances_Å": {"Ti–N": 1.903}, "bond_order": 0.95, "relaxed_force_constant_N_per_m": 297, "ligand's_intrinsic_charge_e": -0.33}], "angles_degrees": {"N–Ti–N": [109, 110]}, "centre's_charge_e": {"intrinsic": 1.33, "Bader": 2.12}, "dipole_moment_D": 0.01, "highest_filled_level_eV": -5.78, "orbital_gap_eV": 5.34, "zero_point_energy_kJ_per_mol": 855.4, "entropy_at_298_K_J_per_mol_K": 607, "strongest_harmonic_infrared_bands_[cm⁻¹,km/mol]": [[601, 274], [993, 619], [1292, 217], [2964, 1028], [2997, 401]], "atoms_Å": "Ti 0.000 0.000 0.000; C -1.361 -0.550 -2.479; N -1.520 -0.034 -1.143; C -2.874 0.354 -0.856; H -2.006 -1.423 -2.659; H -1.615 0.203 -3.240; H -0.328 -0.861 -2.655; H -3.223 1.143 -1.538; H -2.958 0.728 0.165; H -3.569 -0.493 -0.962; C 0.162 -2.879 -0.083; N 0.926 -1.658 -0.118; C 2.335 -1.890 -0.283; H 0.453 -3.517 0.764; H -0.906 -2.666 0.014; H 0.300 -3.472 -0.999; H 2.879 -0.946 -0.318; H 2.549 -2.435 -1.215; H 2.746 -2.490 0.542; C 1.137 2.187 -1.745; N 1.159 1.412 -0.535; C 2.191 1.835 0.377; H 0.338 1.847 -2.404; H 2.087 2.108 -2.294; H 0.972 3.255 -1.540; H 2.161 1.245 1.298; H 3.194 1.717 -0.060; H 2.080 2.893 0.657; C -0.596 -0.659 2.886; N -0.565 0.277 1.796; C -0.994 1.596 2.184; H -0.255 -1.642 2.559; H 0.053 -0.338 3.715; H -1.610 -0.770 3.296; H -0.932 2.290 1.341; H -2.036 1.597 2.539; H -0.374 2.004 2.996"}}, {"species": "AsH3", "name": "arsine", "formula": "H3As", "smiles": "[AsH3]", "spin": "singlet"}], "notes_on_the_results": {"remarks": ["In the lowest form found, AsH3 is only loosely held, over 1.3 times the sum of the covalent radii from the centre."]}, "run_times": ["search over shapes, conformers and spins, with the learned potential OrbMol-v2, 3 runs (4 to 41 atoms): 18 to 1,115 s each on 4 vCPUs (AMD EPYC).", "PBE0-D3(BJ) relaxations and vibrations, in the DFT code, 2 runs (37 to 41 atoms): 271 to 1,638 s each on 16 vCPUs (AMD EPYC).", "single points in four functionals, with PBE0's charges and bond orders, in the DFT code, 2 runs (37 to 41 atoms): 185 to 466 s each on 16 vCPUs (AMD EPYC).", "PBE0-D3(BJ) relaxations and vibrations, in the DFT code (4 atoms): 25 s on 4 vCPUs (AMD EPYC).", "single points in four functionals, with PBE0's charges and bond orders, in the DFT code (4 atoms): 11 s on 4 vCPUs (AMD EPYC).", "CCSD(T) in a triple-zeta basis, and MP2 in a quadruple-zeta one, in the DFT code (41 atoms): 181 s on one H200.", "CCSD(T) in a triple-zeta basis, and MP2 in a quadruple-zeta one, in the DFT code (37 atoms): 105 s on one H100.", "CCSD(T) in a triple-zeta basis, and MP2 in a quadruple-zeta one, in the DFT code (4 atoms): 5 s on 4 vCPUs (AMD EPYC).", "PBE0-D3(BJ) single points of the two unrelaxed fragments, in the DFT code (37 atoms): 37 s on 16 vCPUs (AMD EPYC)."]}